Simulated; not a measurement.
{"formula": "RuBi4Br2", "space_group": "C2/m", "property": "dielectric response", "method": {"name": "r²SCAN perturbation theory for the field, and r²SCAN+rVV10 finite displacements for the vibrations, at 0 K", "program": "dft", "known_error": "In our tests of r²SCAN on salts of Pb or Bi, without spin–orbit coupling, the static permittivity was typically 17% from the measured one and up to 68% (12 crystals), and the electronic permittivity was typically 26% too low where it was over 10 (6 crystals)."}, "notes": ["The indices and the reflectance, at normal incidence, hold well below the gap and above the vibrations, and the polarisability is by Clausius and Mossotti's relation. A single permittivity is a mean over directions, and the single index and the reflectance follow from the mean electronic permittivity. The principal indices are listed lowest first, and the birefringence is their spread.", "Tensors have x along a and y in the plane of a and b, and a Born tensor is that of the atom at its site's listed position, with a row for each direction of the field. An element's sites are numbered in the structure's order.", "The listed frequencies are harmonic, at Γ and transverse, with each degenerate set given once. Stability away from Γ wasn't calculated.", "The remaining notes are on the crystal's structure and ground state.", "The ground state's two gaps alone don't show whether spin–orbit coupling has inverted the bands.", "Without spin–orbit coupling, the gap in r²SCAN+rVV10 of a compound of Pb, Bi or Po can be far wider than the real one, as it is in PbTe and Bi₂Te₃."], "caution": "Some of these results are doubtful; see the notes after them.", "values": {"static_permittivity": 17.5, "electronic_permittivity": 10.3, "ionic_permittivity": 7.17, "refractive_index": 3.21, "principal_refractive_indices": [3.008, 3.252, 3.362], "birefringence": 0.353, "reflectance_below_the_gap": 0.276, "electronic_polarisability_Å3_per_formula_unit": 39.7, "static_permittivity_tensor": [[15.7, 0, 1.1], [0, 20.9, 0], [1.1, 0, 15.8]], "electronic_permittivity_tensor": [[10.4, 0, 0.44], [0, 11.3, 0], [0.44, 0, 9.19]], "born_charges_e": [{"site": "Ru", "mean": -3.65, "tensor": [[-1.9, 0, 0.37], [0, -7.74, 0], [-0.54, 0, -1.31]]}, {"site": "Bi1", "mean": 2.82, "tensor": [[3.22, 0, 0.01], [0, 3.16, 0], [1.06, 0, 2.09]]}, {"site": "Bi2", "mean": 2.77, "tensor": [[2.14, 0, -0.81], [0, 3.08, 0], [-0.01, 0, 3.1]]}, {"site": "Bi3", "mean": 1.33, "tensor": [[0.9, 0, 0.84], [0, 1.77, 0], [0.37, 0, 1.32]]}, {"site": "Bi4", "mean": 0.93, "tensor": [[0.71, 0, -0.85], [0, 1.87, 0], [-0.32, 0, 0.22]]}, {"site": "Br1", "mean": -2.02, "tensor": [[-3.42, 0, 0.81], [0, -1.0, 0], [0.2, 0, -1.63]]}, {"site": "Br2", "mean": -2.18, "tensor": [[-1.64, 0, -0.37], [0, -1.12, 0], [-0.75, 0, -3.77]]}], "infrared_active_frequencies_cm-1": [41, 45, 54, 57, 57, 66, 75, 77, 93, 101, 105, 117, 122, 124, 133, 184, 201, 202], "permittivity_that_each_adds": [0.49, 1.05, 0.29, 0.1, 0.0, 0.0, 0.77, 0.6, 0.14, 0.07, 0.01, 0.98, 0.45, 0.08, 0.4, 1.52, 0.12, 0.1], "other_optical_frequencies_cm-1": [28, 35, 40, 45, 58, 58, 72, 73, 74, 78, 86, 95, 107, 116, 117, 125, 140, 146, 183, 184, 278], "highest_polar_longitudinal_frequency_cm-1": 219}, "structure": {"cell": {"a": 15.911, "b": 6.766, "c": 10.589, "beta": 129.49}, "sites": [["Ru", "4g", 0, 0.2092, 0], ["Bi", "4i", 0.0874, 0, 0.2843], ["Bi", "4i", 0.1723, 0, 0.0632], ["Bi", "4i", 0.3366, 0, 0.7788], ["Bi", "4i", 0.444, 0, 0.1377], ["Br", "4i", 0.1035, 0, 0.7274], ["Br", "4i", 0.3252, 0, 0.4288]], "relaxed_in": "r²SCAN+rVV10", "starting_structure": "a calculated one from the Materials Project"}, "ground_state": {"method": "r²SCAN+rVV10", "program": "dft", "energy_above_hull_meV_per_atom": 0, "magnetic_order": "none"}, "notes_on_the_results": {"notes": ["Light that passes straight through the layers has indices of 3.227 and 3.362, which differ by 0.134. The least direct gap is only 0.58 eV in r²SCAN+rVV10, whose gaps are usually too narrow, and spin–orbit coupling is left out, so the electronic permittivity and the figures that follow from it may be far off.", "For a field straight across the layers the static permittivity is 15.8. Of the 7.17 that the ions add to the mean permittivity, 1.52 comes from the vibration at 184 cm⁻¹ (kinetic energy 90% Ru and 10% Bi), 1.05 from that at 45 cm⁻¹ (87% Br and 12% Bi) and 0.98 from that at 117 cm⁻¹ (63% Br and 37% Bi). The lowest vibration that adds 0.1 or more is at 41 cm⁻¹ (90% Br), and adds 0.49. The polar vibrations' mean frequency, weighted by what each adds and taken over inverse squares, is 72 cm⁻¹.", "The lowest optical vibration's kinetic energy is 86% Bi and 14% Br, and the highest one's 96% Ru.", "Spin–orbit coupling may invert the bands, and these values, which leave it out, could then be far off.", "The structure's symmetry forbids piezoelectricity."]}, "run_times": {"this_property": ["r²SCAN+rVV10 finite-difference Γ-point phonons with their ground state (14 atoms, 96 k-points): 7.1 min on 16 vCPUs (Intel Xeon).", "r²SCAN DFPT permittivity and Born charges with their ground state (14 atoms, 96 k-points, further k-points of its own for the field's response): 5.0 min on 16 vCPUs (Intel Xeon).", "Together these used 3.2 vCPU-hours."]}}